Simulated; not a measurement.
{"material": "amorphous Sn₇₁Ga₁₆Zn₁₃ oxide", "nominal_atomic_percent": {"Ga": 5.73, "O": 64.16, "Sn": 25.45, "Zn": 4.66}, "how_its_cells_were_made": "The learned potential PET-MAD-S 1.6 cooled 6 melts of about 102 atoms (starting temperature 3100 to 3700 K) at 68 to 81 K/ps, with its pressure corrected to DFT's, to 45% of their starting temperature, and then to 300 K in a few ps. VASP, in r²SCAN+rVV10 without spin, then relaxed each glass's atoms and volume at 0 K. Springs kept the hot anions from pairing. So fast a quench leaves more disorder than a real glass has, and the composition may really crystallise or unmix.", "cell": "Number 5 of 6. One cell's values scatter about the glass's.", "atoms_in_the_cell": {"Ga": 6, "O": 65, "Sn": 26, "Zn": 4}, "structure": {"method": "A learned potential's quench, last relaxed in r²SCAN+rVV10 by our DFT code.", "cubic_cell_side_angstrom": 10.896, "positions_angstrom": {"Ga": [[1.04, 6.58, 4.2], [0.97, 4.96, 1.95], [7.66, 3.62, 2.44], [9.99, 4.31, 6.9], [1.73, 9.89, 2.13], [7.47, 6.58, 8.1]], "O": [[3.3, 3.28, 4.89], [1.15, 3.33, 8.88], [4.07, 2.88, 2.05], [1.17, 3.15, 2.82], [6.3, 9.65, 3.08], [10.09, 1.13, 4.88], [8.62, 7.03, 9.58], [5.2, 10.73, 8.95], [7.34, 1.29, 5.85], [8.38, 5.2, 7.16], [4.82, 6.97, 3.45], [3.39, 10.35, 7.11], [0.07, 5.77, 7.75], [5.9, 9.35, 5.96], [8.09, 5.42, 1.88], [1.88, 8.5, 0.92], [7.89, 9.77, 10.51], [5.84, 0.74, 0.76], [6.36, 6.59, 6.26], [8.42, 0.11, 2.52], [10.69, 6.12, 0.99], [9.57, 4.43, 10.01], [3.13, 9.2, 3.16], [4.9, 0.76, 4.0], [2.81, 0.45, 1.78], [6.23, 2.38, 9.41], [1.35, 8.43, 7.77], [8.98, 3.85, 5.17], [7.96, 6.77, 4.19], [10.64, 7.8, 4.0], [6.52, 5.31, 9.1], [6.81, 7.57, 1.0], [0.37, 1.78, 0.36], [2.08, 6.26, 2.69], [6.75, 2.21, 3.27], [5.89, 3.78, 6.28], [3.99, 2.45, 7.73], [10.67, 8.42, 9.88], [8.78, 1.48, 10.44], [1.0, 9.87, 5.01], [2.22, 6.23, 5.44], [0.58, 3.69, 5.83], [4.61, 9.06, 0.98], [6.72, 3.69, 0.85], [8.49, 9.82, 4.96], [9.26, 8.56, 2.16], [4.25, 6.37, 0.59], [1.8, 10.63, 9.35], [4.43, 4.19, 9.94], [10.71, 5.24, 3.52], [9.61, 2.56, 7.74], [1.71, 6.42, 9.62], [8.53, 8.01, 7.21], [10.31, 10.39, 7.52], [2.97, 4.83, 7.67], [6.26, 4.56, 3.71], [1.96, 4.17, 0.62], [3.35, 1.9, 10.48], [3.75, 8.37, 9.38], [3.86, 7.42, 6.96], [1.68, 1.33, 7.23], [9.35, 2.89, 2.44], [6.28, 8.05, 8.78], [0.17, 10.72, 2.37], [7.96, 10.75, 8.16]], "Sn": [[7.3, 4.95, 5.45], [5.32, 7.71, 10.51], [4.84, 9.05, 7.65], [2.12, 2.23, 1.27], [9.06, 0.89, 6.69], [9.07, 9.11, 8.82], [3.49, 7.52, 2.03], [9.46, 6.66, 2.64], [7.43, 8.2, 5.55], [10.46, 6.27, 9.81], [1.99, 6.6, 7.35], [2.52, 4.52, 9.68], [3.38, 0.8, 8.72], [6.99, 0.57, 9.79], [10.48, 3.03, 4.1], [1.36, 10.27, 6.88], [1.81, 8.71, 9.82], [10.31, 2.58, 9.68], [4.6, 10.56, 2.31], [2.36, 3.1, 6.61], [7.05, 0.4, 4.13], [5.48, 3.81, 8.2], [7.61, 9.36, 1.54], [5.14, 2.66, 0.32], [4.93, 2.86, 3.94], [10.21, 9.9, 3.94]], "Zn": [[6.37, 6.31, 2.55], [4.32, 6.92, 5.23], [9.63, 1.19, 1.4], [7.74, 4.9, 10.64]]}}, "density": {"method": "The volume that VASP's r²SCAN+rVV10 gave after the learned potential's quench.", "known_error": "It was 4% from the measured density (root mean square) in 45 oxide glasses and dense films.", "g_per_cm3": 6.17}, "thermal_conductivity": {"method": "Calculated by the harmonic theory of Allen and Feldman, in r²SCAN+rVV10 without spin, by our plane-wave PAW DFT code. That relaxed the cell's atoms again at its volume, to 0.003 eV/Å, and found its force constants by perturbation theory, at 500 eV and Γ. They were interpolated to 4×4×4 wavevectors, with the long-ranged forces of the Born charges. A mode's diffusivity sums its couplings to the others by the heat flux, and we gave that sum's delta function a Gaussian's standard deviation of 1.1 meV, which is four spacings of the lower half of the modes. The modes have Bose–Einstein statistics, and the structure is frozen at every temperature. Anharmonicity, the long free paths of sound waves, any electrons' heat and a film's interfaces are left out.", "known_error": "It usually reads low, and it failed its check on films. For about 55 bulk oxide glasses at room temperature, it gave a median 0.8 of the measured value, and 0.65 to 1.1 for eight in ten. About a quarter of those were measured as diffusivities, which we multiplied by our own heat capacities. For 19 oxide and nitride films the median was 0.8 too, but that range was 0.5 to 1.6, and it predicted the changes between one laboratory's films no better than assuming none. In–Zn and In–Ga–Zn oxides read 0.45 to 0.75, and no oxide of Hf or Zr could be checked. Other temperatures are nearly unchecked, and the cold values can be much lower still, as Si₃N₄'s was at 100 K.", "at_300_k_w_per_m_k": 0.772, "along_x_y_and_z_at_300_k_w_per_m_k": [0.816, 0.795, 0.705], "by_temperature_w_per_m_k": {"100 K": 0.421, "150 K": 0.561, "200 K": 0.657, "250 K": 0.725, "300 K": 0.772, "400 K": 0.831, "500 K": 0.863, "600 K": 0.883}}, "dielectric_response": {"method": "Perturbation theory in r²SCAN+rVV10 by our DFT code, on a shifted 2×2×2 mesh, with the ions' part from the harmonic modes at Γ. One soft mode can dominate that part in a cell.", "known_error": "These weren't themselves checked against measurements. In 356 oxide cells both constants were a median 2% above those of a method in VASP, whose static constant erred by about 25% against measured oxides. That one was 1.6 to 1.8 times too high for five of nine films with much La or Zr, and only 0.4 to 0.6 of the four highest measured constants, those of Nb₂O₅, SrTa₂O₆, LaLuO₃ and a bismuth borate.", "electronic_dielectric_constant": 4.1, "static_dielectric_constant": 15.6, "mean_born_charges_e": {"Ga": 3.01, "O": -2.04, "Sn": 4.06, "Zn": 2.25}}, "run_times": ["r²SCAN+rVV10 relaxation, perturbation theory with a field and Allen–Feldman sums in our DFT code (101 atoms): 685 s on 16 vCPUs (AMD EPYC)."]}